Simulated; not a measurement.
{"formula": "IrSe2F", "space_group": "R3m", "property": "relaxed structure and formation energy", "method": {"name": "r²SCAN+rVV10", "program": "dft", "known_error": "On layered crystals in our tests, it missed measured formation enthalpies by 0.08 eV per atom and volumes by 1.9% on average. Its competing phases and elements may have used any of our builds. Put on one zero, their energies agreed within 0.13 meV per atom in nine of ten, but about one magnetic run in fifty ended in another state."}, "notes": ["A learned potential took the relaxation's first steps, and DFT finished it. No distortion of lower symmetry was looked for, except any that an order of spins or orbitals brings, so the crystal may be unstable against one.", "The values with spin–orbit coupling rest on a further run, with no atom moved. All the others leave it out.", "The hull is built from a list of measured and predicted phases of these elements, in the same method. Most of those were relaxed by a learned potential and then loosely by DFT, which in a few left the potential's cell as it was.", "In our tests the cohesive energies of 22 transition metals missed by 0.4 eV per atom on average, and a compound carries its elements' errors in proportion.", "A label such as Se1 counts that element's sites, in the structure's order.", "The formation energy is relative to fcc Ir, trigonal Se and F₂ molecules.", "Our list of phases has no other structure of this formula, so none was compared.", "In our tests on compounds of Rh, Ir, Pd, Pt or Au with oxygen or a halogen, the gap in r²SCAN+rVV10 was typically 30 to 50% narrower than HSE06's, which may itself be too wide.", "With spin–orbit coupling a gap in r²SCAN+rVV10 is usually too narrow, so it needn't be nearer the real one than the gap without."], "values": {"formation_energy_eV_per_atom": -0.702, "energy_above_hull_meV_per_atom": 142, "cohesive_energy_eV_per_atom": 4.17, "band_gap_eV": 1.59, "gap_is_direct": false, "least_direct_gap_eV": 1.97, "density_g_per_cm3": 7.54, "volume_Å3_per_atom": 20.33, "magnetic_order": "none", "formation_energy_with_spin_orbit_eV_per_atom": -0.698, "band_gap_with_spin_orbit_eV": 1.31, "least_direct_gap_with_spin_orbit_eV": 1.74, "dimensions_of_bonding": 2, "is_polar": true, "nearest_neighbours_Å": {"Se–F": 1.8, "Ir–Se": 2.4}, "neighbours": {"Ir": "6 Se (3 at 2.40 and 3 at 2.57 Å) [IrSe₆ octahedron, angles 80 to 104°]", "Se1": "3 Ir at 2.57 Å", "Se2": "1 F at 1.80 Å and 3 Ir at 2.40 Å", "F": "1 Se at 1.80 Å"}, "shortest_distances_of_other_pairs_Å": {"Ir–Ir": 3.78}, "lowest_mixture_of_other_formulas": [{"formula": "IrSe2", "space_group": "Pnma", "share_of_atoms": 0.656, "formation_energy_eV_per_atom": -0.414, "structure_is_from": "the Materials Project"}, {"formula": "SeF4", "space_group": "P2_12_12_1", "share_of_atoms": 0.312, "formation_energy_eV_per_atom": -1.834, "structure_is_from": "the Materials Project"}, {"formula": "Ir", "share_of_atoms": 0.031}], "energy_above_that_mixture_meV_per_atom": 142}, "structure": {"cell": {"a": 3.783, "c": 19.683}, "sites": [["Ir", "3a", 0, 0, 0], ["Se", "3a", 0, 0, 0.2649], ["Se", "3a", 0, 0, 0.7167], ["F", "3a", 0, 0, 0.8079]], "relaxed_in": "r²SCAN+rVV10", "before_relaxation": {"source": "a calculated one from the Alexandria database", "space_group": "R3m", "cell": {"a": 3.842, "c": 20.845}, "sites": [["Ir", "3a", 0, 0, 0], ["Se", "3a", 0, 0, 0.2695], ["Se", "3a", 0, 0, 0.7137], ["F", "3a", 0, 0, 0.8017]]}}, "notes_on_the_results": {"notes": ["The strongest bonds, judged by their lengths, form layers, and the shortest contact between those is Se–F at 3.27 Å.", "No moments survive from a start with parallel spins.", "The band gap is indirect, from a point near k = (0, 0.17, 0.08) to a point near k = (0.34, 0.32, 0.5). The least direct gap lies at the zone-boundary point k = (0, 0, 1.5). Here k is in the reciprocal axes of the conventional cell."]}, "run_times": {"relaxation_and_ground_state": ["The learned potential PET-MAD, first guess at the structure, which DFT may not use (4 atoms): 10 s on 4 vCPUs (Intel Xeon).", "r²SCAN+rVV10 single point, 2 runs (4 atoms): 4 s (81 k-points) and 7 s (108 k-points, spin-polarised) on 4 vCPUs.", "r²SCAN+rVV10 relaxation, 2 runs (4 atoms): 12 s (108 k-points, 8 steps) and 15 s (500 k-points, 5 steps) on 4 vCPUs (AMD EPYC).", "r²SCAN+rVV10 single point with band energies, 4 runs (4 atoms, 108 k-points): from 4 s (bands at 15 k-points) to 8 s (bands at 90 k-points) on 4 vCPUs (AMD EPYC), summing to 22 s.", "r²SCAN+rVV10+SOC single point with band energies (4 atoms, 81 k-points, bands at 11 k-points): 10 s on 4 vCPUs (Intel Xeon).", "r²SCAN+rVV10+SOC single point with band energies (4 atoms, 81 k-points, with a search for the band edges over many further k-points): 7 s on 16 vCPUs (Intel Xeon).", "Together these used 7.2 vCPU-minutes."]}}